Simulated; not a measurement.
{"material": "amorphous SiO₂/largely crystalline HfO₂ with an oxide layer of 50% Sr and 50% Ti", "family": "dipole layers between amorphous silica and largely crystalline hafnia", "design": {"dopant": "Sr", "codopant": "Ti", "share": 50}, "added_cations_1e14_per_cm2": {"Sr": 3.63, "Ti": 3.63}, "method": "Learned potentials made this structure. NEP89 quenched the two films, and PET-MAD relaxed them, and then, with every mass set to 25 u, melted the middle of the stack at 5000 K, held it at 3200 K for 4.5 ps, cooled it to 1400 K in 9 ps and then to 100 K, and relaxed it. r²SCAN at 500 eV (PAW, Γ point, dipole correction) then relaxed it for up to 12 steps, towards 0.12 eV/Å. Atoms tagged 0 stayed where the potentials put them, and those tagged 2 moved as one body. The undoped stacks' and crystalline oxides' values were calculated beforehand in the DFT code, with the same PAW files. A threshold shift is the vacuum step of a blank, which is the same stack with a layer of HfO₂, less this stack's.", "check_against_measurements": "This method missed its check: for six elements, differences between mean shifts were 0.32 V off, where 0.25 was allowed and predicting no change gives 0.44. That supports a large change's direction, and not its size. The other quantities are unchecked. Measured with Sr alone, in other stacks: the most negative of five caps of unknown dose (Kirsch et al., Applied Physics Letters, 2008), whose shifts were 0.25 to 0.6 V in size (Sivasubramani et al., VLSI Symposium 2007). Measured with Ti alone, in other stacks: about +0.25 V for 1 nm of its oxide (Maeng et al., Applied Physics Letters 96, 082905, 2010).", "limits": "There is no silicon channel, gate metal or fixed charge, and the layer was put at the interface by hand. The potentials have no explicit long-range electrostatics. PET-MAD's energies favour large dipoles more than r²SCAN's do, so it probably exaggerates differences between layers. The slab's free faces can set its gap. The melt's height is fixed by an assumed volume for each oxide, which the added thickness mostly repeats.", "note": "This is one small glass. Its step scatters from glass to glass by 0.6 to 1.2 V, depending on the layer, so only the mean of many is a prediction. A state's shares are as the DFT code divides it among the atoms, and another division would give other shares.", "zero_of_the_shifts": "The blank only adds HfO₂ to HfO₂, which should shift nothing, yet its vacuum step lies 0.26 ± 0.05 V from that of the stack with no layer, for an unknown cause. So the zero of these shifts is unsure by about that much, and those from the blank were mostly more negative than the measured ones.", "threshold_shift_of_all_cells_V": {"mean": -0.597, "standard_error": 0.075, "cells": 128, "mean_from_the_stack_with_no_layer": -0.332}, "r2SCAN": {"vacuum_step_hafnia_less_silica_eV": -0.671, "slab_gap_eV": 3.367, "highest_filled_state_shares": {"O": 0.94, "Si": 0.05, "Hf": 0.0, "Sr": 0.01, "Ti": 0.0}, "lowest_empty_state_shares": {"O": 0.21, "Si": 0.01, "Hf": 0.01, "Sr": 0.01, "Ti": 0.76}, "threshold_shift_V": -0.899, "largest_force_left_eV_per_angstrom": 0.198, "dopants": {"Sr": {"effective_coordination_number": 4.63, "oxygen_bond_angstrom": 2.48, "share_of_its_oxygens_on_Si": 0.44, "share_of_its_oxygens_on_Hf": 0.5}, "Ti": {"effective_coordination_number": 4.07, "oxygen_bond_angstrom": 1.851, "share_of_its_oxygens_on_Si": 0.33, "share_of_its_oxygens_on_Hf": 0.47}}, "Si_O_Si_bridges": 43, "oxygens_on_one_Si": 10, "O_O_bonds": 0}, "structure_from_the_learned_potentials": {"cell_angstrom": [10.5, 10.5, 29.0], "elements": "O Si Si O O Si Si O O Si O O O O O O Si Si O O O O O Si O O O O O Si O O Si Si Si O O O O O Si O Si O O Si O Si O O O O O O Si Si Si O Si O Si O O O O O Si Si Si O O O O O O O Hf O O Hf Hf O Hf O Hf O O Hf O O O Hf O O Hf O Hf O O Hf O O O O Hf O O O Hf Hf O O O Hf O Hf O Hf O O O Hf O Hf O Hf O O O Hf O O Hf O O Hf O Hf O O O Hf O O O O Sr Ti O Sr Ti O O Ti Sr Sr O O O O Ti O O O", "tags": "01110110100100100000110011110000010110001101001101000110001101001101100012212112121121211212222111121122221221122221211121122112121112212211212211111111111111111111", "positions_angstrom": [[3.617, 1.126, 7.414], [3.371, 7.744, 15.843], [7.036, 10.356, 13.01], [9.294, 1.627, 10.469], [2.63, 7.328, 5.587], [5.488, 4.747, 13.704], [2.536, 1.781, 11.529], [6.095, 4.151, 5.824], [5.942, 6.287, 13.389], [1.507, 3.139, 6.21], [9.418, 0.23, 6.041], [1.983, 8.467, 9.969], [2.141, 4.634, 5.971], [0.182, 6.115, 6.033], [5.912, 2.718, 10.177], [10.441, 2.784, 5.877], [6.279, 2.517, 6.014], [1.749, 6.162, 6.363], [7.219, 9.412, 6.892], [8.988, 1.961, 7.964], [2.651, 2.093, 9.959], [2.52, 9.133, 15.928], [2.459, 2.173, 5.313], [8.832, 9.543, 6.993], [5.934, 3.745, 12.516], [4.859, 7.672, 11.47], [9.029, 7.515, 10.929], [2.319, 0.149, 11.56], [9.32, 8.074, 6.597], [2.61, 7.685, 8.683], [4.846, 8.746, 6.354], [6.202, 2.205, 7.613], [6.778, 5.261, 6.814], [5.207, 7.722, 13.12], [9.443, 6.507, 6.969], [0.801, 0.423, 9.356], [6.257, 0.998, 12.132], [1.699, 2.822, 7.805], [9.465, 6.393, 8.6], [7.808, 2.2, 5.562], [9.408, 8.561, 12.082], [6.784, 6.42, 10.133], [3.26, 8.761, 6.13], [9.982, 8.063, 13.48], [5.09, 1.649, 5.298], [9.194, 1.832, 6.339], [1.27, 2.584, 12.156], [1.301, 9.864, 10.481], [9.324, 9.931, 8.492], [8.89, 4.881, 10.684], [3.969, 6.852, 8.996], [2.619, 8.9, 7.608], [6.53, 4.688, 8.314], [8.171, 9.612, 12.166], [5.561, 2.392, 11.722], [3.077, 2.262, 8.441], [6.088, 8.315, 7.26], [6.265, 6.781, 6.77], [8.477, 6.261, 10.072], [10.082, 9.79, 15.754], [3.602, 1.123, 5.783], [3.978, 2.152, 12.132], [8.343, 5.433, 6.47], [1.749, 6.509, 7.971], [4.038, 7.737, 14.317], [0.134, 9.492, 11.51], [5.746, 3.326, 8.691], [9.643, 0.859, 9.162], [5.389, 7.265, 9.946], [5.972, 8.356, 8.893], [3.092, 10.142, 5.28], [4.138, 3.494, 8.541], [4.129, 6.235, 19.715], [0.269, 7.879, 21.696], [0.318, 9.63, 23.651], [6.7, 7.798, 18.162], [1.684, 9.628, 22.176], [3.931, 0.87, 17.826], [6.679, 4.332, 18.086], [6.933, 2.622, 22.195], [0.042, 7.88, 19.578], [5.521, 0.877, 21.706], [7.971, 2.618, 18.48], [8.255, 5.838, 16.229], [9.524, 4.373, 23.287], [1.456, 7.852, 18.098], [8.376, 9.626, 23.716], [0.078, 4.338, 19.56], [1.104, 4.226, 14.564], [8.044, 4.372, 21.908], [9.151, 0.844, 17.928], [6.933, 6.123, 22.194], [3.119, 9.627, 23.711], [8.378, 6.126, 23.716], [1.684, 2.628, 22.174], [6.609, 9.616, 20.05], [5.337, 7.852, 19.586], [4.142, 2.605, 19.709], [6.587, 0.981, 18.216], [6.936, 9.624, 22.19], [1.449, 9.66, 19.955], [1.422, 0.885, 17.998], [5.563, 2.622, 23.667], [5.517, 4.371, 21.708], [1.682, 6.129, 22.176], [2.799, 7.879, 21.892], [4.032, 7.693, 17.363], [8.047, 7.874, 21.903], [9.523, 7.875, 23.286], [5.3, 4.384, 19.553], [9.438, 2.548, 19.884], [5.518, 7.868, 21.708], [8.377, 2.622, 23.72], [9.525, 0.875, 23.285], [5.563, 6.12, 23.667], [2.578, 9.7, 18.102], [0.267, 4.377, 21.695], [5.188, 0.837, 19.581], [10.351, 1.599, 14.557], [8.953, 3.953, 14.039], [0.32, 2.628, 23.652], [2.733, 2.643, 18.209], [6.648, 2.683, 20.096], [4.266, 4.376, 23.289], [5.562, 9.624, 23.657], [2.665, 6.081, 18.313], [9.436, 6.118, 19.798], [2.801, 0.876, 21.89], [9.413, 9.623, 19.808], [4.266, 7.875, 23.289], [4.096, 9.488, 19.489], [6.666, 6.07, 20.049], [0.063, 0.842, 19.539], [2.797, 4.38, 21.892], [0.319, 6.126, 23.653], [7.892, 9.538, 18.372], [0.272, 0.882, 21.694], [4.267, 0.875, 23.287], [7.52, 9.913, 16.442], [1.459, 2.639, 19.951], [8.05, 0.874, 21.9], [7.984, 6.07, 18.336], [3.12, 2.627, 23.703], [3.12, 6.129, 23.708], [2.503, 6.303, 15.994], [1.421, 4.414, 17.973], [10.147, 7.34, 15.755], [7.96, 4.181, 15.55], [7.968, 2.494, 16.334], [5.658, 1.456, 15.965], [8.843, 0.5, 15.856], [7.568, 0.649, 14.296], [5.96, 9.137, 13.386], [2.694, 4.419, 15.344], [1.113, 10.032, 13.985], [0.014, 3.589, 9.896], [3.042, 2.848, 16.085], [9.183, 7.857, 17.992], [1.449, 6.084, 20.01], [3.89, 4.687, 13.997], [0.021, 3.061, 13.673], [3.91, 4.435, 17.992], [9.174, 4.287, 18.096], [6.194, 4.136, 15.032]]}, "structure_after_r2SCAN": {"cell_angstrom": [10.5, 10.5, 29.0], "elements": "O Si Si O O Si Si O O Si O O O O O O Si Si O O O O O Si O O O O O Si O O Si Si Si O O O O O Si O Si O O Si O Si O O O O O O Si Si Si O Si O Si O O O O O Si Si Si O O O O O O O Hf O O Hf Hf O Hf O Hf O O Hf O O O Hf O O Hf O Hf O O Hf O O O O Hf O O O Hf Hf O O O Hf O Hf O Hf O O O Hf O Hf O Hf O O O Hf O O Hf O O Hf O Hf O O O Hf O O O O Sr Ti O Sr Ti O O Ti Sr Sr O O O O Ti O O O", "tags": "01110110100100100000110011110000010110001101001101000110001101001101100012212112121121211212222111121122221221122221211121122112121112212211212211111111111111111111", "positions_angstrom": [[3.617, 1.126, 7.414], [3.507, 7.532, 15.667], [7.213, 10.152, 12.771], [9.364, 1.555, 10.489], [2.63, 7.328, 5.587], [5.81, 4.639, 13.608], [2.684, 1.695, 11.526], [6.095, 4.151, 5.824], [6.203, 6.185, 13.218], [1.507, 3.139, 6.21], [9.418, 0.23, 6.041], [1.996, 8.447, 9.966], [2.141, 4.634, 5.971], [0.182, 6.115, 6.033], [5.938, 2.631, 10.12], [10.441, 2.784, 5.877], [6.279, 2.517, 6.014], [1.749, 6.162, 6.363], [7.219, 9.412, 6.892], [8.988, 1.961, 7.964], [2.704, 2.08, 9.971], [2.636, 8.904, 15.702], [2.459, 2.173, 5.313], [8.832, 9.543, 6.993], [6.164, 3.585, 12.435], [4.908, 7.602, 11.437], [9.259, 7.155, 10.952], [2.361, 0.084, 11.496], [9.32, 8.074, 6.597], [2.61, 7.685, 8.683], [4.846, 8.746, 6.354], [6.202, 2.205, 7.613], [6.778, 5.261, 6.814], [5.398, 7.595, 13.03], [9.443, 6.507, 6.969], [0.848, 0.427, 9.275], [6.409, 0.835, 11.985], [1.699, 2.822, 7.805], [9.465, 6.393, 8.6], [7.808, 2.2, 5.562], [9.509, 8.374, 11.938], [6.83, 6.433, 10.101], [3.26, 8.761, 6.13], [10.125, 7.974, 13.343], [5.09, 1.649, 5.298], [9.194, 1.832, 6.339], [1.468, 2.51, 12.218], [1.311, 9.86, 10.409], [9.324, 9.931, 8.492], [8.731, 4.634, 10.43], [3.969, 6.852, 8.996], [2.619, 8.9, 7.608], [6.53, 4.688, 8.314], [8.143, 9.25, 11.84], [5.718, 2.253, 11.662], [3.077, 2.262, 8.441], [6.088, 8.315, 7.26], [6.265, 6.781, 6.77], [8.484, 6.108, 10.0], [10.25, 9.51, 15.627], [3.602, 1.123, 5.783], [4.147, 1.984, 12.115], [8.343, 5.433, 6.47], [1.749, 6.509, 7.971], [4.253, 7.547, 14.209], [0.119, 9.45, 11.38], [5.746, 3.326, 8.691], [9.668, 0.865, 9.131], [5.417, 7.233, 9.912], [5.972, 8.356, 8.893], [3.092, 10.142, 5.28], [4.138, 3.494, 8.541], [4.182, 5.869, 19.353], [0.308, 7.558, 21.345], [0.357, 9.31, 23.3], [6.766, 7.511, 17.824], [1.722, 9.308, 21.825], [4.027, 0.474, 17.551], [6.788, 4.048, 17.768], [6.971, 2.301, 21.844], [0.088, 7.58, 19.258], [5.56, 0.556, 21.355], [8.017, 2.287, 18.152], [8.406, 5.699, 15.991], [9.563, 4.052, 22.936], [1.504, 7.535, 17.787], [8.415, 9.306, 23.365], [0.128, 4.001, 19.191], [1.524, 4.004, 14.724], [8.083, 4.051, 21.557], [9.241, 0.552, 17.657], [6.971, 5.802, 21.843], [3.158, 9.306, 23.36], [8.417, 5.805, 23.365], [1.722, 2.307, 21.823], [6.656, 9.296, 19.702], [5.369, 7.552, 19.231], [4.199, 2.373, 19.243], [6.67, 0.638, 17.912], [6.974, 9.303, 21.839], [1.484, 9.34, 19.623], [1.513, 0.574, 17.681], [5.601, 2.301, 23.316], [5.556, 4.051, 21.357], [1.721, 5.808, 21.825], [2.837, 7.558, 21.541], [4.131, 7.579, 17.213], [8.086, 7.553, 21.552], [9.561, 7.554, 22.935], [5.373, 4.1, 19.172], [9.478, 2.276, 19.554], [5.557, 7.547, 21.357], [8.416, 2.301, 23.369], [9.563, 0.555, 22.934], [5.602, 5.8, 23.316], [2.681, 9.372, 17.858], [0.306, 4.057, 21.344], [5.26, 0.533, 19.266], [10.636, 1.401, 14.632], [9.36, 3.84, 14.048], [0.358, 2.307, 23.301], [2.782, 2.24, 17.822], [6.664, 2.368, 19.744], [4.304, 4.055, 22.938], [5.601, 9.304, 23.306], [2.688, 5.79, 18.005], [9.49, 5.758, 19.416], [2.84, 0.556, 21.539], [9.46, 9.33, 19.513], [4.305, 7.554, 22.938], [4.138, 9.197, 19.312], [6.696, 5.781, 19.703], [0.128, 0.546, 19.222], [2.836, 4.06, 21.541], [0.357, 5.805, 23.302], [7.968, 9.245, 18.052], [0.311, 0.561, 21.343], [4.306, 0.554, 22.936], [7.631, 9.654, 16.112], [1.504, 2.294, 19.615], [8.088, 0.554, 21.549], [8.036, 5.831, 18.005], [3.159, 2.307, 23.352], [3.159, 5.808, 23.357], [2.67, 6.122, 15.808], [1.555, 4.055, 17.691], [10.352, 7.069, 15.52], [8.282, 3.942, 15.517], [8.01, 2.133, 16.06], [5.814, 0.929, 15.631], [9.028, 0.242, 15.608], [7.969, 0.396, 13.959], [6.088, 9.048, 13.321], [3.213, 4.115, 15.411], [1.248, 9.851, 13.852], [0.108, 3.522, 10.125], [3.351, 2.357, 15.778], [9.252, 7.592, 17.702], [1.475, 5.764, 19.675], [4.229, 4.548, 13.968], [0.416, 2.917, 13.84], [4.002, 4.26, 17.342], [9.274, 3.922, 17.588], [6.566, 4.056, 14.892]]}, "run_times": ["melt and quench of 2 cells with the learned potential PET-MAD, 64 runs (164 atoms): 2,207 to 5,026 s each on 4 vCPUs (AMD EPYC, Intel Xeon).", "r²SCAN relaxation, 128 runs (164 atoms): 118 to 1,129 s each on 16 vCPUs (AMD EPYC, Intel Xeon).", "HSE06 single point, 4 runs (164 atoms): 443 to 894 s each on 16 vCPUs (AMD EPYC, Intel Xeon)."]}